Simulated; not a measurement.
{"formula": "MnPt", "space_group": "P4/mmm", "property": "dilute substitutional solute", "of": {"solute": "Fe"}, "method": {"name": "r²SCAN supercell, relaxed in a fixed cell and corrected for its strain", "program": "dft", "known_error": "In pure non-magnetic metals, plain r²SCAN missed 22 measured heats of solution by 0.13 eV on average and up to 0.5, 32 changes of volume by 0.6 Å³ and up to 3.8, with transition metals' the worst, and 18 bindings with a vacancy by 0.07 eV and up to 0.2, and all three heats at saturation were 0.3 to 0.7 eV too high; no compound was checked; no magnet was checked in this functional."}, "notes": ["One atom of Fe took the place of one of Mn or Pt in an antiferromagnetic supercell of 48 atoms that repeats every 9.3 Å, and the atoms were relaxed in the fixed cell. Each of two unlike sites was calculated.", "No site between the atoms was calculated. Each relaxation kept its starting symmetry, so a lower form with less would have been missed. Zero-point motion and the entropy of vibrations are left out.", "The values leave out spin–orbit coupling.", "The remaining notes are on the crystal's structure and ground state.", "r²SCAN can give a metal moments that are too large, or that the real one lacks, and can choose the wrong order.", "r²SCAN's large moments on Mn made several metals' volumes over 5% too large in our tests."], "structure": {"cell": {"a": 2.834, "c": 3.659}, "sites": [["Mn", "1a", 0, 0, 0], ["Pt", "1d", 0.5, 0.5, 0.5]], "relaxed_in": "r²SCAN", "starting_structure": "a measured one from the Crystallography Open Database"}, "values": {"replaces": "Mn", "heat_of_solution_from_its_element_eV": -0.02, "chemical_potential_of_the_replaced_atom_for_that_heat_from_its_element_eV": -1.23, "heat_of_solution_at_saturation_eV": 0.38, "change_of_volume_Å3_per_solute_atom": -0.5, "solute_moment_μB": 3.4}, "ground_state": {"method": "r²SCAN", "program": "dft", "energy_above_hull_meV_per_atom": 0, "magnetic_order": "antiferromagnetic"}, "notes_on_the_results": {"notes": ["Its heat of solution on Mn is −0.02 eV, counted from ferromagnetic bcc Fe (space group Im-3m). That is for the growth of the host that favours the solute most, with a chemical potential, counted from the element at 0 K, of −1.23 eV for Mn, in equilibrium with solid Mn₃Pt₅ (structure by analogy). It would be 0.66 eV on Pt, in the growth that favours each. At saturation the heat on Mn is 0.38 eV, with chemical potentials, counted from the elements at 0 K, of −0.40 eV for Fe and −1.23 eV for Mn, in equilibrium with solid FePt from the Materials Project. The higher that is, the less dissolves. r²SCAN puts the magnetic metal Fe too low in energy beside many of its compounds, so a heat that is counted from it may be some tenths of an eV too high, above all where the solute loses its moment.", "Relaxing moves the nearest atoms: 8 Pt by 0.01 Å inwards on average; 4 Mn by 0.03 Å outwards on average. By the cell's stress and the host's bulk modulus, each atom of Fe would shrink the crystal by 0.5 Å³, or 3% of a mean atom's volume. The Fe has a moment of 3.38 μB. A real solute's may fluctuate or be screened, which this calculation can't show, and its size and heat depend on it."]}, "run_times": {"this_property": ["Choice of a supercell: 3 s on 16 vCPUs (Intel Xeon).", "r²SCAN single point, 3 runs (4 atoms, 2,592 k-points, spin-polarised): 36 to 39 s each on 4 vCPUs (AMD EPYC), summing to 1.9 min.", "r²SCAN single point, 6 runs (48 atoms, spin-polarised): from 66 s (3×3×3 k-mesh) to 5.7 min (216 k-points) on 16 vCPUs, summing to 18 min.", "r²SCAN relaxation in a fixed cell, 5 runs (48 atoms, 3×3×3 k-mesh, spin-polarised): from 59 s (3 steps) to 2.9 min (4 steps) on 16 vCPUs (AMD EPYC), summing to 8.8 min.", "Together these used 7.2 vCPU-hours.", "Its runs, timed or not, include those on the perfect crystal, but not any shared ones behind its elements' energies and its competing phases."]}}